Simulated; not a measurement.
{"step": "Al(CH3)ClI* → AlClI* + CH3*", "face": "Al₃Ti(110)", "about": "Part of a network of reactions for the thermal atomic layer deposition of Al3Ti on itself. The slab was cut from the crystal at rev-vdW-DF2's lattice (a = 3.833, c = 8.610 Å), and is 8.1 Å thick, with its lowest 57% of atoms held and Al outermost. In rev-vdW-DF2 it had the lowest surface energy of 23 endings of 9 low-index faces that aren't polar, each in its smallest cell, at chemical potentials midway between those of the film's equilibria with its two neighbouring solids. In rev-vdW-DF2's tests of this slab with Cl, CO and an adatom, a finer k-mesh than the energies' moved an energy of adsorption by up to 0.03 eV (1.9%), a wider cell (where the site was the same) by 0.007 eV (0.5%), and more held layers by 0.07 eV (4.5%), where the percentages are of those energies' mean size.", "method": "Plane-wave PAW DFT in our DFT code. rev-vdW-DF2 made the structures and vibrations, from starts that learned potentials proposed, and r²SCAN+rVV10, optB88-vdW and RPBE are single points on those structures. optB88-vdW is close kin to rev-vdW-DF2, so their agreement shows little, and RPBE has no dispersion, so it binds large fragments too weakly. A star marks what is adsorbed. Each fragment is alone in its cell on a clean face, where a film that grows is crowded and rough. Energies are electronic, with no zero-point energy unless they say so. The slab is Al66Ti18, with its lowest 48 atoms held, in a cell of 1.40 nm² by 25 Å, with a dipole correction. Its k-mesh is 2×2 shifted for structures and 3×3 shifted for energies, which are extrapolated from a Gaussian smearing of 0.2 eV. Each energy had a search for lower electronic states. rev-vdW-DF2's also tested for a magnet, and the other methods have spin only where it found one. Wavenumbers are with the slab held still, so by the reduced mass the stretch of a bond to one of its atoms is too low, by up to about half where that atom is much the lighter. Reactants and products are each at their lowest found, and apart, from runs that aren't among those timed here. Free molecules and solids were relaxed in rev-vdW-DF2 too, in cells and meshes of their own, and each method has one cutoff for them and the slab. Atoms count as bonded within 1.22 times the sum of their covalent radii plus 0.1 Å, and hollows of different stacking aren't told apart.", "search": "The learned potential PET-MAD began 18 scans and 40 guesses with the bonds half made, and refined the lowest, which it also tried at 24 other places. Another learned potential climbed from 32 copies of the lowest tops. DFT tried 3 of the lowest paths, and a lower one may exist. Moves between sites and conformers are taken to be faster than the step. One calculator jumped between all these structures, which is the likely cause of any warning on its trajectory's energy.", "known_errors": ["Against 15 barriers of small molecules on Ru, Rh, Ir and NiAl, derived from measurements (three are those of functionals that match molecular beams, one of them RPBE), the mean absolute error was 0.41 eV (46% of the mean size) in rev-vdW-DF2, 0.50 (55%) in r²SCAN+rVV10, 0.35 (39%) in optB88-vdW and 0.16 (18%) in RPBE. On average rev-vdW-DF2 put the 7 from the gas 0.56 eV (77%) too low, the 5 splittings on the surface 0.29 eV (31%) too low and the 3 recombinations 0.28 eV (22%) too high. In rev-vdW-DF2, 29 differences between them of over 0.2 eV (0.87 on average) were 58% off, and 86% had the right sign. So rev-vdW-DF2 missed our pass mark (0.2 eV and 25%, with differences under 50% off and 85% right in sign). RPBE met it. Trends between faces are barely tested. No measured case had a halogen, a precursor or a large ligand, or was on Mo or a silicide.", "In all 26 whole reactions that were checked against tabulated enthalpies (of metal halides, carbonyls and RuO₄), all four methods put the way from the gaseous precursor to the film too far uphill, by a mean 1.6 to 1.9 eV a molecule (47% to 57% of the mean size). Their spread doesn't show this error, and how it's shared among the steps is unknown.", "A random 162 steps were searched again on PET-MAD alone, about three times as hard and from another seed. In rev-vdW-DF2 its top was over 0.1 eV lower (about 14% of a typical barrier) in 24, and that much higher in 11. Only 10 of the lower ones were converged saddles that lead to the products, and those were at most 0.5 eV lower.", "As a test of the program alone, VASP made r²SCAN+rVV10 single points on the same structures for 1099 steps of smaller fragments without spin. Its barriers differed from our DFT code's by a mean 0.004 eV (0.6% of their mean size), and by at most 0.03."], "outcome": "The top is a saddle that was converged on DFT's forces, with a negative curvature along its mode. DFT relaxations from its two sides gave the structures before and after it. Those could stop at 0.05 eV/Å, so either may be a shelf and no true minimum.", "top_above_the_reactants_eV": {"rev-vdW-DF2": 0.33, "r²SCAN+rVV10": 0.34, "optB88-vdW": 0.34, "RPBE": 0.37, "range": "0.04 eV, 12% of their mean size (0.01 eV without RPBE)"}, "top_above_the_free_molecule_eV": {"rev-vdW-DF2": -1.57, "r²SCAN+rVV10": -1.64, "optB88-vdW": -1.53, "RPBE": -0.62, "range": "1.02 eV, 76% of their mean size (0.11 eV without RPBE)", "signs": "agree"}, "reaction_energy_eV": {"rev-vdW-DF2": 0.31, "r²SCAN+rVV10": 0.36, "optB88-vdW": 0.31, "RPBE": 0.21, "range": "0.15 eV, 50% of their mean size (0.05 eV without RPBE)", "signs": "agree"}, "rates": {"about": "By transition-state theory, at kT/h over the highest in free energy of the top and the two sides, with no tunnelling, diffusion or count of equivalent paths. Where two fragments meet, a constant is per site, and is to be multiplied by both coverages. The adsorbate's atoms vibrate harmonically on a rigid slab, with imaginary modes and those under 50 cm⁻¹ raised to that, which understates the entropy of what is loosely bound.", "°C": [200, 300, 400], "forward": {"rev-vdW-DF2_zero_point_change_to_the_top_eV": -0.01, "rev-vdW-DF2_prefactor_over_the_top_at_300_°C_per_s": "1.2e+12", "log10_rate_constant_per_s": {"rev-vdW-DF2": [8.7, 9.3, 9.7], "r²SCAN+rVV10": [8.5, 9.1, 9.6], "optB88-vdW": [8.5, 9.1, 9.6], "RPBE": [8.2, 8.9, 9.4], "range": [0.5, 0.4, 0.3], "range_without_RPBE": [0.2, 0.2, 0.1]}}, "backward": {"rev-vdW-DF2_zero_point_change_to_the_top_eV": 0.0, "rev-vdW-DF2_prefactor_over_the_top_at_300_°C_per_s": "3.5e+11", "log10_rate_constant_per_s": {"rev-vdW-DF2": [11.3, 11.3, 11.4], "r²SCAN+rVV10": [11.7, 11.7, 11.7], "optB88-vdW": [11.2, 11.2, 11.3], "RPBE": [9.8, 10.1, 10.3], "range": [1.9, 1.6, 1.4], "range_without_RPBE": [0.5, 0.5, 0.4]}}, "from_the_gas": {"about": "Of an ideal gas that is trapped at every collision, and then either leaves or takes this step, on 15 sites a nm².", "collisions_per_site_and_s_at_10_Pa": [5600.0, 5100.0, 4700.0], "log10_chance_per_collision": {"rev-vdW-DF2": [0.0, 0.0, 0.0], "r²SCAN+rVV10": [0.0, 0.0, 0.0], "optB88-vdW": [0.0, 0.0, 0.0], "RPBE": [-0.1, -0.5, -1.1], "range": [0.1, 0.5, 1.1], "range_without_RPBE": [0.0, 0.0, 0.0]}}}, "in_rev-vdW-DF2": {"apart": {"Al(CH3)ClI*": "Al to 4 Al and 1 Ti; Cl to 1 Al; I to 1 Al", "AlClI*": "Al to 4 Al and 1 Ti; Cl to 1 Al; I to 1 Al", "CH3*": "C to 1 Al"}, "along_the_path": {"before": {"eV_against_the_top_on_the_structures_mesh": -0.03, "parting_Al1–C2_Å": 2.18, "bonded": "Al to 4 Al and 1 Ti; C to 1 Al; Cl to 1 Al; I to 1 Al"}, "top": {"eV_against_the_top_on_the_structures_mesh": 0.0, "parting_Al1–C2_Å": 2.69, "bonded": "Al to 4 Al and 1 Ti; C to 1 Al; Cl to 1 Al"}, "after": {"eV_against_the_top_on_the_structures_mesh": -0.04, "parting_Al1–C2_Å": 3.26, "bonded": "Al to 4 Al and 1 Ti; C to 1 Al; Cl to 1 Al"}}, "at_the_top": {"bonds_to_the_slab_Å": {"Al1–Ti(s)": [2.63], "Al1–Al(s)": [2.74, 2.86, 2.91, 2.96], "C2–Al(s)": [2.06], "Cl6–Al(s)": [2.52]}, "own_bonds_Å": {"C2–H3": 1.11, "C2–H4": 1.1, "C2–H5": 1.1, "Al1–Cl6": 2.29, "Al1–I7": 2.62}, "bader_charge_e": -1.35, "bader_charges_e": {"Al1": 0.94, "C2": -0.76, "H3": 0.02, "H4": 0.0, "H5": -0.01, "Cl6": -0.86, "I7": -0.68}, "work_function_eV": {"clean": 4.3, "with_it": 4.58}, "d_band_centre_of_the_bonded_atoms_when_clean_eV": 1.23, "largest_move_of_a_slab_atom_Å": 0.25, "wavenumbers_cm-1": "73i 18 39 64 78 107 121 161 178 205 304 358 413 576 625 1186 1373 1393 2901 2962 2990", "structure_Å": "Al1 0.00 0.00 1.33; C2 -1.60 -1.94 2.30; H3 -1.60 -3.01 2.56; H4 -2.60 -1.53 2.52; H5 -0.90 -1.49 3.02; Cl6 -1.25 1.52 2.50; I7 1.92 -0.74 2.96; Ti(s) 0.03 0.07 -1.29; Al(s) -1.39 -2.10 0.25; Al(s) 1.39 2.21 -0.06; Al(s) 1.42 -2.08 -0.02; Al(s) -1.39 2.23 0.08"}}, "notes": ["No barrier was sought between the gas and its adsorbed state."], "run_times": ["a search for a fragment's poses with the learned potential PET-MAD (91 atoms): 413 s on 16 vCPUs (AMD EPYC).", "a search for a step's saddles with the learned potential PET-MAD (91 atoms): 1,037 s on 16 vCPUs (Intel Xeon).", "rev-vdW-DF2 search for a saddle and its ends in our DFT code, with the learned potential PET-MAD choosing the steps, 2 runs (91 atoms): 160 to 321 s each on 16 vCPUs (AMD EPYC).", "rev-vdW-DF2 relaxation of a slab in our DFT code (84 atoms): 22 s on 16 vCPUs (AMD EPYC).", "rev-vdW-DF2 single point on a slab in our DFT code, with a search for lower electronic states, 3 runs (84 to 91 atoms): 16 to 228 s each on 16 vCPUs (AMD EPYC).", "r²SCAN+rVV10 single point on a slab in our DFT code, with a search for lower electronic states, 2 runs (84 to 91 atoms): 87 to 111 s each on 16 vCPUs (AMD EPYC).", "optB88-vdW single point on a slab in our DFT code, with a search for lower electronic states, 2 runs (84 to 91 atoms): 23 to 102 s each on 16 vCPUs (AMD EPYC).", "RPBE single point on a slab in our DFT code, with a search for lower electronic states, 2 runs (84 to 91 atoms): 21 to 73 s each on 16 vCPUs (AMD EPYC).", "searches for saddles and their ends with a learned potential, and not DFT (91 atoms): 28 s on one shared H100.", "rev-vdW-DF2 force constants of an adsorbate by finite differences in our DFT code, 2 runs (91 atoms): 195 to 280 s each on 16 vCPUs (AMD EPYC)."]}